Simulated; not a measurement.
{"formula": "Rb3K3HgF8", "space_group": "R-3m", "property": "relaxed structure and formation energy", "method": {"name": "r²SCAN", "program": "dft", "known_error": "On oxides and halides in our tests, it missed measured formation enthalpies by 0.07 eV per atom and volumes by 1% on average. Its competing phases and elements may have used any of our builds. Put on one zero, their energies agreed within 0.13 meV per atom in nine of ten, but about one magnetic run in fifty ended in another state."}, "notes": ["A learned potential took the relaxation's first steps, and DFT finished it. No distortion of lower symmetry was looked for, except any that an order of spins or orbitals brings, so the crystal may be unstable against one.", "The values with spin–orbit coupling rest on a further run, with no atom moved. All the others leave it out.", "The hull is built from a list of measured and predicted phases of these elements, in the same method. Most of those were relaxed by a learned potential and then loosely by DFT, which in a few left the potential's cell as it was.", "A label such as F1 counts that element's sites, in the structure's order.", "The formation energy is relative to bcc Rb, bcc K, solid Hg and F₂ molecules.", "Our list of phases has no other structure of this formula, so none was compared.", "The gap of a halide in r²SCAN is typically 25 to 35% too narrow, by our tests."], "values": {"formation_energy_eV_per_atom": -2.656, "energy_above_hull_meV_per_atom": 14, "cohesive_energy_eV_per_atom": 3.48, "band_gap_eV": 3.88, "gap_is_direct": false, "least_direct_gap_eV": 3.91, "density_g_per_cm3": 3.77, "volume_Å3_per_atom": 21.33, "magnetic_order": "none", "formation_energy_with_spin_orbit_eV_per_atom": -2.652, "band_gap_with_spin_orbit_eV": 3.78, "least_direct_gap_with_spin_orbit_eV": 3.8, "dimensions_of_bonding": 3, "is_polar": false, "nearest_neighbours_Å": {"Hg–F": 2.33, "K–F": 2.66, "Rb–F": 2.77}, "neighbours": {"Rb": "6 F (2 at 2.77 and 4 at 2.80 Å) [RbF₆ octahedron, angles 73 to 107°]", "K": "6 F (2 at 2.66 and 4 at 2.68 Å) [KF₆ octahedron, angles 75 to 105°]", "Hg": "6 F at 2.33 Å [HgF₆ octahedron]", "F1": "3 K at 2.66 Å and 3 Rb at 2.77 Å", "F2": "1 Hg at 2.33 Å, 2 K at 2.68 Å and 2 Rb at 2.80 Å"}, "shortest_distances_of_other_pairs_Å": {"Rb–Rb": 3.8, "K–K": 3.8, "K–Hg": 3.8, "Rb–K": 3.88, "Rb–Hg": 3.88}, "lowest_mixture_of_other_formulas": [{"formula": "Rb4HgF6", "space_group": "R-3c", "share_of_atoms": 0.55, "formation_energy_eV_per_atom": -2.569, "structure_is_from": "Alexandria"}, {"formula": "KF", "space_group": "Fm-3m", "share_of_atoms": 0.333, "formation_energy_eV_per_atom": -2.929, "structure_is_from": "the Materials Project"}, {"formula": "K2HgF4", "space_group": "Pbam", "share_of_atoms": 0.117, "formation_energy_eV_per_atom": -2.409, "structure_is_by_analogy": true}], "energy_above_that_mixture_meV_per_atom": 14}, "structure": {"cell": {"a": 7.605, "c": 19.161}, "sites": [["Rb", "9d", 0.5, 0, 0.5], ["K", "9e", 0.5, 0, 0], ["Hg", "3a", 0, 0, 0], ["F", "6c", 0, 0, 0.2552], ["F", "18h", 0.1465, 0.8535, 0.0684]], "relaxed_in": "r²SCAN", "before_relaxation": {"source": "a calculated one from the Alexandria database", "space_group": "R-3m", "cell": {"a": 7.748, "c": 19.426}, "sites": [["Rb", "9d", 0.5, 0, 0.5], ["K", "9e", 0.5, 0, 0], ["Hg", "3a", 0, 0, 0], ["F", "6c", 0, 0, 0.2548], ["F", "18h", 0.1465, 0.8535, 0.0689]]}}, "notes_on_the_results": {"notes": ["No moments survive from a start with parallel spins.", "The band gap is indirect, from the zone-boundary point k = (0, 0.5, 1) to Γ. The least direct gap lies at Γ. Here k is in the reciprocal axes of the conventional cell."]}, "run_times": {"relaxation_and_ground_state": ["The learned potential PET-MAD, first guess at the structure, which DFT may not use (15 atoms): 10 s on 4 vCPUs (Intel Xeon).", "r²SCAN single point, 3 runs (15 atoms): from 8 s (25 k-points) to 16 s (5×5×5 k-mesh) on 4 vCPUs (Intel Xeon), summing to 38 s.", "r²SCAN relaxation (15 atoms, 3×3×3 k-mesh, 3 steps): 13 s on 4 vCPUs (Intel Xeon).", "r²SCAN single point with band energies, 2 runs (15 atoms, 3×3×3 k-mesh): 12 s (bands at 8 k-points) and 17 s (bands at 33 k-points) on 4 vCPUs (Intel Xeon).", "r²SCAN+SOC single point with band energies (15 atoms, 25 k-points, bands at 10 k-points): 16 s on 16 vCPUs (Intel Xeon).", "Together these used 10 vCPU-minutes."]}}